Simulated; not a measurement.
{"formula": "SrPt12B6", "space_group": "R-3m", "property": "relaxed structure and formation energy", "method": {"name": "r²SCAN", "program": "our DFT code", "known_error": "On alloys and other crystals with few anions or none in our tests, it missed measured formation enthalpies by 0.05 eV per atom and volumes by 1.5% on average. Its competing phases and elements may have used any of our builds. Put on one zero, their energies agreed within 0.13 meV per atom in nine of ten, but about one magnetic run in fifty ended in another state."}, "notes": ["The values with spin–orbit coupling rest on a further run, with no atom moved. All the others leave it out. In our tests on six compounds, our DFT code and VASP differed by 0.01 eV per atom on average in the coupling's effect on the formation energy.", "The hull is built from a list of measured and predicted phases of these elements, in the same method. Most of those were relaxed by a learned potential and then loosely by DFT, which in a few left the potential's cell as it was.", "In our tests the cohesive energies of 22 transition metals missed by 0.4 eV per atom on average, and a compound carries its elements' errors in proportion.", "The states at the Fermi level are averaged over about 0.1 eV.", "A label such as Pt1 counts that element's sites, in the structure's order.", "The formation energy is relative to fcc Sr (ferromagnetic in r²SCAN, unlike the real metal; the moments lower that metal by about 8 meV per Sr atom), fcc Pt and α-rhombohedral B.", "Our list of phases has no other structure of this formula, so none was compared."], "values": {"formation_energy_eV_per_atom": -0.349, "energy_above_hull_meV_per_atom": 83, "cohesive_energy_eV_per_atom": 5.99, "band_gap_eV": 0.0, "states_at_fermi_level_per_eV_per_atom": 0.3, "unenhanced_sommerfeld_coefficient_mJ_per_K2_per_mol_of_atoms": 0.7, "density_g_per_cm3": 14.72, "volume_Å3_per_atom": 14.81, "magnetic_order": "none", "formation_energy_with_spin_orbit_eV_per_atom": -0.315, "band_gap_with_spin_orbit_eV": 0.0, "states_at_fermi_level_with_spin_orbit_per_eV_per_atom": 0.31, "dimensions_of_bonding": 3, "is_polar": false, "nearest_neighbours_Å": {"Pt–B": 2.11, "Sr–B": 3.48}, "neighbours": {"Sr": "6 B at 3.48 Å and 18 Pt (6 at 3.53 and 12 at 3.71 Å) [6 more B at 4.11 Å]", "Pt1": "2 B at 2.11 Å (100° apart), 7 Pt at 2.72 to 2.90 Å and 2 Sr at 3.71 Å [2 more B at 2.82 Å]", "Pt2": "3 B (2 at 2.11 and 1 at 2.39 Å, the nearest two 135° apart), 9 Pt at 2.71 to 3.19 Å and 1 Sr at 3.53 Å", "B": "5 Pt (4 at 2.11 and 1 at 2.39 Å) and 1 Sr at 3.48 Å"}, "lowest_mixture_of_other_formulas": [{"formula": "Pt2B", "space_group": "Pnnm", "share_of_atoms": 0.541, "formation_energy_eV_per_atom": -0.285, "structure_is_by_analogy": true}, {"formula": "SrPt6B2", "space_group": "P6/mmm", "share_of_atoms": 0.406, "formation_energy_eV_per_atom": -0.614, "structure_is_by_analogy": true}, {"formula": "SrB6", "space_group": "Pm-3m", "share_of_atoms": 0.053, "formation_energy_eV_per_atom": -0.527, "structure_is_from": "the Materials Project"}], "energy_above_that_mixture_meV_per_atom": 83}, "structure": {"cell": {"a": 11.025, "c": 8.018}, "sites": [["Sr", "3a", 0, 0, 0], ["Pt", "18g", 0.3768, 0, 0.5], ["Pt", "18h", 0.0965, 0.9035, 0.3757], ["B", "18h", 0.1181, 0.8819, 0.6693]], "relaxed_in": "r²SCAN", "before_relaxation": {"source": "a calculated one from the Alexandria database", "space_group": "R-3m", "cell": {"a": 11.029, "c": 8.108}, "sites": [["Sr", "3a", 0, 0, 0], ["Pt", "18g", 0.3751, 0, 0.5], ["Pt", "18h", 0.0953, 0.9047, 0.3729], ["B", "18h", 0.1218, 0.8782, 0.6624]]}}, "notes_on_the_results": {"notes": ["DFT reaches this structure both by itself and after a learned potential has taken the relaxation's first steps. No distortion of lower symmetry was looked for, except any that an order of spins or orbitals brings, so the crystal may be unstable against one.", "No lower state came from starting with parallel spins."]}, "run_times": {"relaxation_and_ground_state": ["The learned potential PET-MAD, first guess at the structure, which DFT may not use (19 atoms): 13 s on 4 vCPUs (AMD EPYC).", "Our DFT code, r²SCAN single point, 3 runs (19 atoms): from 16 s (5×5×5 k-mesh, light settings) to 18 s (28 k-points, spin-polarised) on 4 vCPUs (Intel Xeon), summing to 51 s.", "Our DFT code, r²SCAN single point, 3 runs (19 atoms): from 4 s (5×5×5 k-mesh, spin-polarised, light settings) to 22 s (7×7×7 k-mesh) on 16 vCPUs, summing to 32 s.", "Our DFT code, r²SCAN relaxation, 2 runs (19 atoms): 8 s (4×4×4 k-mesh, 4 steps) and 25 s (175 k-points, 7 steps) on 16 vCPUs (Intel Xeon).", "Our DFT code, r²SCAN single point with band energies (19 atoms, 180 k-points, bands at 94 k-points): 8 s on 16 vCPUs (AMD EPYC).", "Our DFT code, r²SCAN single point with density of states (19 atoms, 80 k-points, 640-point k-mesh for the density of states): 18 s on 16 vCPUs (Intel Xeon).", "Our DFT code, r²SCAN+SOC single point with density of states (19 atoms, 80 k-points, 640-point k-mesh for the density of states): 58 s on 16 vCPUs (Intel Xeon).", "Together these used 44 vCPU-minutes."]}}